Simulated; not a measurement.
{"formula": "PdPt2Al2", "space_group": "P4/mbm", "property": "optical response and colour of a metal", "method": {"name": "r²SCAN", "program": "dft", "known_error": "In our tests on 21 metals, its reflectance near 633 nm missed the measured one by 4 percentage points in the median, but by 19 to 28 in copper, TiN and AuAl₂, and in an earlier test by 38 in VN."}, "notes": ["The spectrum is that of independent particles, without local fields or spin–orbit coupling. The free electrons' damping isn't calculated, but taken as 0.1 eV. The transitions between bands are smeared by 0.1 eV, and their lifetimes, which would smooth peaks and dips, are left out.", "A reflectance is a flat surface's at normal incidence, and the colour is that of its mirror reflection in daylight. They and ε are means over polarisations. The film is free-standing and has that mean ε, and the sunlight is AM1.5G. The sphere is far smaller than the wavelength, and a value for a range is a mean over photon energy.", "The lowest plasmon is taken as the first energy at which ε₁ rises through zero with an ε₂ under 2, or under 5 if that zero is sharp. The strongest peak of energy loss can lie far higher. Over 8 eV ε₁ often grazes zero, so the plasmon can be many eV wide, and another zero could have counted. Its energy hasn't been tested against measurement."], "values": {"unscreened_plasma_energy_of_free_electrons_eV": 5.07, "least_unscreened_plasma_energy_over_polarisations_eV": 4.53, "polarisation_of_plasmon_and_onset": "along c", "lowest_plasmon_eV": 16.11, "interband_onset_eV": null, "reflectance_percent": {"450 nm": 48, "550 nm": 48, "633 nm": 59, "650 nm": 60}, "permittivity_at_633_nm": {"ε1": -2.3, "ε2": 17}, "interband_ε2": {"0.5 eV": 71, "0.75 eV": 41, "1 eV": 24, "1.25 eV": 20, "1.5 eV": 18, "2 eV": 17, "3 eV": 9.5, "5 eV": 6.6}, "plasmonic_quality_−ε1/ε2_at_633_nm": 0.14, "colour_CIELAB": {"L*": 76, "a*": 7, "b*": 4, "C*": 8}, "sunlight_absorbed_by_an_opaque_piece_percent": 38, "daylight_through_a_10_nm_film_percent": 29, "width_of_hyperbolic_range_eV": 0.0, "absorption_of_a_small_sphere_in_water_um2_per_um3": {"400 to 700 nm": 21, "700 to 1350 nm": 5.6}, "mean_interband_ε2_from_800_to_2500_nm": 32}, "structure": {"cell": {"a": 7.263, "c": 2.818}, "sites": [["Pd", "2a", 0, 0, 0], ["Pt", "4h", 0.1441, 0.6441, 0.5], ["Al", "4g", 0.3467, 0.8467, 0]], "relaxed_in": "r²SCAN", "starting_structure": "a calculated one from the Alexandria database"}, "ground_state": {"method": "r²SCAN", "program": "dft", "energy_above_hull_meV_per_atom": 77, "magnetic_order": "none"}, "notes_on_the_results": {"notes": ["The free electrons' plasma energy is 5.07 eV (4.5 across c and 6.0 along c). The plasmon is given for light polarised along c, where the crystal conducts best. That polarisation's ε₁ first rises through zero at 2.26 eV, but with an ε₂ of 3.6 that is too damped to count as a plasmon. With such a loss a zero counts only if its width is under a fifth of its energy, and this one's width is 0.48 eV. The lowest zero that is sharp, or has little loss, is the plasmon at 16.11 eV.", "For light polarised along c, the ε₂ of the transitions between bands is already over 1 at 0.3 eV, the lowest energy that is looked at, so no onset is given. A clear window, in which it stays under 1 just above the plasmon, is looked for only where the plasmon lies under 5 eV.", "At 633 nm, depending on the polarisation, it reflects 57% across c and 64% along c, a contrast of 7 points.", "Between 0.5 and 5 eV, a small sphere of it in water absorbs with its most prominent peak at 2.08 eV, where its cross-section for each volume is 27 μm² per μm³ and ε is −3.0 + 3.6i. By 5 eV that cross-section has risen further, to 55. The sphere's plasmon needs ε₁ near −3.5 and a small ε₂.", "From 2.26 eV to 4.67 eV, ε₁ is negative for one polarisation and positive for another, and that is the widest of several such stretches. But to count as hyperbolic it has to be larger in size than ε₂ in both, and no such range is 0.05 eV wide. Within that stretch it comes nearest at 2.80 eV, where ε is −5.1 + 13i across c and 2.8 + 7.3i along c."]}, "run_times": {"this_property": ["r²SCAN single point with independent-particle optics (10 atoms, 400 k-points, 200-point k-mesh for the optics, 138 bands, k·p interpolation between the k-points): 87 s on 4 vCPUs (Intel Xeon)."]}}